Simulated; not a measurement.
{"formula": "Rb2CaCu3F12", "space_group": "C2/m", "property": "relaxed structure and formation energy", "method": {"name": "r²SCAN", "program": "dft", "known_error": "On oxides and halides in our tests, it missed measured formation enthalpies by 0.07 eV per atom and volumes by 1% on average. Its competing phases and elements may have used any of our builds. Put on one zero, their energies agreed within 0.13 meV per atom in nine of ten, but about one magnetic run in fifty ended in another state."}, "notes": ["A learned potential took the relaxation's first steps, and DFT finished it. No distortion of lower symmetry was looked for, except any that an order of spins or orbitals brings, so the crystal may be unstable against one.", "The hull is built from a list of measured and predicted phases of these elements, in the same method. Most of those were relaxed by a learned potential and then loosely by DFT, which in a few left the potential's cell as it was.", "In our tests the cohesive energies of 22 transition metals missed by 0.4 eV per atom on average, and a compound carries its elements' errors in proportion.", "The states at the Fermi level are averaged over about 0.1 eV.", "A label such as Cu1 counts that element's sites, in the structure's order.", "The formation energy is relative to bcc Rb, fcc Ca, fcc Cu and F₂ molecules.", "Our list of phases has no other structure of this formula, so none was compared.", "Without a U, r²SCAN can turn an insulating oxide or halide with moments into a metal.", "r²SCAN can give a metal moments that are too large, or that the real one lacks, and can choose the wrong order."], "caution": "Some of these results are doubtful; see the notes after them.", "values": {"formation_energy_eV_per_atom": -2.49, "energy_above_hull_meV_per_atom": 9, "cohesive_energy_eV_per_atom": 3.92, "band_gap_eV": 0.0, "states_at_fermi_level_per_eV_per_atom": 0.22, "unenhanced_sommerfeld_coefficient_mJ_per_K2_per_mol_of_atoms": 0.53, "density_g_per_cm3": 3.88, "volume_Å3_per_atom": 14.96, "magnetic_order": "ferrimagnetic", "kind_of_order_is_decided_in_this_method": false, "net_moment_μB_per_formula_unit": 1.55, "dimensions_of_bonding": 3, "is_polar": false, "nearest_neighbours_Å": {"Cu–F": 1.86, "Ca–F": 2.27, "Rb–F": 2.82}, "neighbours": {"Rb": "11 F at 2.82 to 3.42 Å [2 more F at 3.71 Å]", "Ca": "6 F (4 at 2.27 and 2 at 2.30 Å) [CaF₆ octahedron, angles 75 to 105°]", "Cu1 and Cu2": "6 F at 1.86 to 1.95 Å [CuF₆ octahedron, angles 85 to 95°]", "F1": "1 Cu at 1.86 Å, 1 Ca at 2.30 Å and 1 Rb at 2.82 Å", "F2 and F3": "2 Cu at 1.90 to 1.95 Å (144 to 145° apart) and 2 Rb at 3.25 to 3.31 Å", "F4": "1 Cu at 1.88 Å, 1 Ca at 2.27 Å and 2 Rb at 2.96 and 3.42 Å"}, "shortest_distances_of_other_pairs_Å": {"Ca–Cu": 3.55, "Cu–Cu": 3.65}, "lowest_mixture_of_other_formulas": [{"formula": "RbCu2F6", "space_group": "Fd-3m", "share_of_atoms": 0.5, "formation_energy_eV_per_atom": -2.114, "structure_is_from": "Alexandria"}, {"formula": "RbCuF4", "space_group": "P-62m", "share_of_atoms": 0.333, "formation_energy_eV_per_atom": -2.205, "structure_is_from": "our own calculations"}, {"formula": "CaF2", "space_group": "Fm-3m", "share_of_atoms": 0.167, "formation_energy_eV_per_atom": -4.245, "structure_is_from": "the Materials Project"}], "energy_above_that_mixture_meV_per_atom": 9}, "structure": {"cell": {"a": 12.34, "b": 7.414, "c": 7.097, "beta": 123.93}, "sites": [["Rb", "4i", 0.3779, 0, 0.6029], ["Ca", "2a", 0, 0, 0], ["Cu", "2c", 0, 0, 0.5], ["Cu", "4e", 0.25, 0.25, 0], ["F", "4i", 0.1046, 0, 0.3878], ["F", "4i", 0.3052, 0, 0.0796], ["F", "8j", 0.0997, 0.1926, 0.7101], ["F", "8j", 0.1487, 0.2268, 0.1221]], "relaxed_in": "r²SCAN", "before_relaxation": {"source": "a calculated one from the Alexandria database", "space_group": "R-3m", "cell": {"a": 7.468, "c": 17.57}, "sites": [["Rb", "6c", 0, 0, 0.3813], ["Ca", "3a", 0, 0, 0], ["Cu", "9d", 0.5, 0, 0.5], ["F", "18h", 0.1276, 0.8724, 0.1686], ["F", "18h", 0.1594, 0.8406, 0.9421]]}}, "notes_on_the_results": {"notes": ["The crystal's relaxation began in space group R-3m with 18 atoms in the primitive cell, and didn't keep that symmetry.", "Through its 6 F, Ca shares corners with 6 Cu. Through its 6 F, each Cu shares corners with 2 Ca and 4 Cu (Cu–F–Cu 144 to 145°). That count leaves out Rb.", "The magnetic order is undecided, since the lowest states are too close to rank with confidence.", "A non-collinear magnetic order, of which none was calculated, is likely to be lower.", "Its Fermi level lies about 0.5 eV above a gap of about 0.5 eV, with 1 electron between them for every 18 atoms."]}, "run_times": {"relaxation_and_ground_state": ["The learned potential PET-MAD, first guess at the structure, which DFT may not use (18 atoms): 12 s on 4 vCPUs (Intel Xeon).", "r²SCAN single point, 3 runs (18 atoms): from 9 s (50 k-points, spin-polarised) to 19 s (4×4×4 k-mesh, spin-polarised, light settings) on 4 vCPUs, summing to 40 s.", "r²SCAN single point, 10 runs (spin-polarised): from 13 s (18 atoms, 4×4×4 k-mesh, light settings) to 83 s (36 atoms, 200 k-points) on 16 vCPUs (Intel Xeon), summing to 4.2 min.", "r²SCAN relaxation, 3 runs (spin-polarised): from 26 s (18 atoms, 175 k-points, 6 steps) to 2.4 min (36 atoms, 108 k-points, 9 steps) on 16 vCPUs (Intel Xeon), summing to 4.2 min.", "r²SCAN single point with band energies, 2 runs (18 atoms, 400 k-points, spin-polarised): 59 s (bands at 258 k-points) and 59 s (bands at 30 k-points) on 16 vCPUs (Intel Xeon).", "Together these used 2.8 vCPU-hours."]}}